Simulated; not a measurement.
{"formula": "Sr3BiO6", "space_group": "R-3", "property": "relaxed structure and formation energy", "method": {"name": "r²SCAN", "program": "dft", "known_error": "On oxides and halides in our tests, it missed measured formation enthalpies by 0.07 eV per atom and volumes by 1% on average. Its competing phases and elements may have used any of our builds. Put on one zero, their energies agreed within 0.13 meV per atom in nine of ten, but about one magnetic run in fifty ended in another state."}, "notes": ["A learned potential took the relaxation's first steps, and DFT finished it. No distortion of lower symmetry was looked for, except any that an order of spins or orbitals brings, so the crystal may be unstable against one.", "The values with spin–orbit coupling rest on a further run, with no atom moved and the spins started along c. All the others leave it out. In our tests on four compounds of Pb, formation energies lay 0.12 eV per atom below measured enthalpies on average without the coupling, and 0.03 below with it.", "The hull is built from a list of measured and predicted phases of these elements, in the same method. Most of those were relaxed by a learned potential and then loosely by DFT, which in a few left the potential's cell as it was.", "Without spin–orbit coupling, which lowers free atoms of Tl, Pb, Bi and Po, the cohesive energy is too high.", "The states at the Fermi level are averaged over about 0.1 eV.", "A label such as Sr1 counts that element's sites, in the structure's order.", "The formation energy is relative to fcc Sr (ferromagnetic in r²SCAN, unlike the real metal; the moments lower that metal by about 8 meV per Sr atom), rhombohedral Bi and O₂ molecules.", "r²SCAN can give a metal moments that are too large, or that the real one lacks, and can choose the wrong order."], "caution": "Some of these results are doubtful; see the notes after them.", "structure": {"cell": {"a": 6.211, "c": 14.778}, "sites": [["Sr", "3a", 0, 0, 0], ["Sr", "6c", 0, 0, 0.2706], ["Bi", "3b", 0, 0, 0.5], ["O", "18f", 0.0408, 0.2891, 0.5846]], "relaxed_in": "r²SCAN", "before_relaxation": {"source": "a calculated one from the Alexandria database", "space_group": "R-3", "cell": {"a": 6.278, "c": 15.092}, "sites": [["Sr", "3a", 0, 0, 0], ["Sr", "6c", 0, 0, 0.2732], ["Bi", "3b", 0, 0, 0.5], ["O", "18f", 0.0377, 0.2892, 0.5852]]}}, "values": {"formation_energy_eV_per_atom": -2.16, "energy_above_hull_meV_per_atom": 111, "cohesive_energy_eV_per_atom": 4.63, "band_gap_eV": 0.0, "states_at_fermi_level_per_eV_per_atom": 0.63, "unenhanced_sommerfeld_coefficient_mJ_per_K2_per_mol_of_atoms": 1.48, "density_g_per_cm3": 5.73, "volume_Å3_per_atom": 16.46, "magnetic_order": "ferromagnetic", "kind_of_order_is_decided_in_this_method": false, "net_moment_μB_per_formula_unit": 1.0, "formation_energy_with_spin_orbit_eV_per_atom": -2.113, "band_gap_with_spin_orbit_eV": 0.0, "states_at_fermi_level_with_spin_orbit_per_eV_per_atom": 0.63, "dimensions_of_bonding": 3, "is_polar": false, "nearest_neighbours_Å": {"Bi–O": 2.1, "Sr–O": 2.45}, "neighbours": {"Sr1": "6 O at 2.45 Å [SrO₆ octahedron, angles 82 to 98°]", "Sr2": "9 O (3 at 2.49, 3 at 2.72 and 3 at 3.51 Å) and 1 Bi at 3.39 Å [3 more O at 3.77 Å]", "Bi": "6 O at 2.10 Å [BiO₆ octahedron]", "O": "1 Bi at 2.10 Å and 4 Sr (3 at 2.45 to 2.72 and 1 at 3.51 Å)"}, "shortest_distances_of_other_pairs_Å": {"Sr–Sr": 3.7}, "lowest_mixture_of_other_formulas": [{"formula": "Sr6Bi2O11", "space_group": "P1", "share_of_atoms": 0.475, "formation_energy_eV_per_atom": -2.376, "structure_is_by_analogy": true}, {"formula": "Sr4Bi2O9", "space_group": "P2_1/c", "share_of_atoms": 0.375, "formation_energy_eV_per_atom": -2.206, "structure_is_by_analogy": true}, {"formula": "SrO2", "space_group": "C2/c", "share_of_atoms": 0.15, "formation_energy_eV_per_atom": -2.097, "structure_is_from": "OQMD"}], "energy_above_that_mixture_meV_per_atom": 111}, "notes_on_the_results": {"notes": ["A rougher run with slight opposed spins ended close enough in energy to parallel spins that those may not be the lowest, so the kind of order isn't decided.", "Through its 6 O, Sr1 shares faces with 2 Sr, edges with 6 Sr, and corners with 6 Bi. Through its 9 O, Sr2 shares faces with 1 Sr and 1 Bi, edges with 9 Sr and 3 Bi, and corners with 6 Sr. Through its 6 O, Bi shares faces with 2 Sr, edges with 6 Sr, and corners with 6 Sr.", "Another structure of this formula, one from Alexandria in space group R-3 too but with its atoms arranged differently, lies 19 meV per atom below the crystal. That structure has a formation energy of −2.179 eV per atom and 17.5 Å³ per atom, and is listed with 20 atoms in its primitive cell. On its own mesh of k-points, that structure's gap is zero in r²SCAN (a full calculation may find another magnetic order, and a gap that differs by about 1 eV).", "The SrO₂ in the mixture lies 9 meV per atom below a measured form, which is in space group I4/mmm (COD 1010114).", "The crystal's carriers and moments are those of holes in its anions' p bands. A functional without exact exchange spreads such holes too far, and so can a hybrid on the same symmetric structure. A real crystal would probably trap them, on single anions or in bonds between two, and not be a magnetic metal."]}, "run_times": {"relaxation_and_ground_state": ["The learned potential PET-MAD, first guess at the structure, which DFT may not use (10 atoms): 12 s on 4 vCPUs (Intel Xeon).", "r²SCAN single point, 5 runs (10 atoms): from 9 s (162 k-points, light settings) to 18 s (8×8×8 k-mesh) on 4 vCPUs (AMD EPYC), summing to 65 s.", "r²SCAN single point, 9 runs (spin-polarised): from 7 s (20 atoms, 81 k-points, light settings) to 16 s (10 atoms, 162 k-points, light settings) on 16 vCPUs, summing to 1.8 min.", "r²SCAN relaxation (10 atoms, 6×6×6 k-mesh, spin-polarised, 5 steps): 12 s on 16 vCPUs (AMD EPYC).", "r²SCAN single point with band energies, 3 runs (10 atoms, 8×8×8 k-mesh, spin-polarised): from 12 s (bands at 25 k-points) to 17 s (bands at 246 k-points) on 16 vCPUs (AMD EPYC), summing to 42 s.", "r²SCAN single point with density of states (10 atoms, 5×5×5 k-mesh, 10×10×10 k-mesh for the density of states, spin-polarised): 16 s on 16 vCPUs (AMD EPYC).", "r²SCAN+SOC single point with density of states (10 atoms, 5×5×5 k-mesh, 10×10×10 k-mesh for the density of states): 31 s on 16 vCPUs (AMD EPYC).", "Together these used 61 vCPU-minutes."]}}